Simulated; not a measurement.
{"formula": "TiRuPtGa", "space_group": "I-4m2", "property": "optical response and colour of a metal", "method": {"name": "r²SCAN", "program": "dft", "known_error": "In our tests on 21 metals, its reflectance near 633 nm missed the measured one by 4 percentage points in the median, but by 19 to 28 in copper, TiN and AuAl₂, and in an earlier test by 38 in VN."}, "notes": ["The spectrum is that of independent particles, without local fields or spin–orbit coupling. The free electrons' damping isn't calculated, but taken as 0.1 eV. The transitions between bands are smeared by 0.1 eV, and their lifetimes, which would smooth peaks and dips, are left out.", "A reflectance is a flat surface's at normal incidence, and the colour is that of its mirror reflection in daylight. They and ε are means over polarisations. The film is free-standing and has that mean ε, and the sunlight is AM1.5G. The sphere is far smaller than the wavelength, and a value for a range is a mean over photon energy. The dip is the lowest clear local minimum from 390 to 750 nm, and its place is only rough.", "The lowest plasmon is taken as the first energy at which ε₁ rises through zero with an ε₂ under 2, or under 5 if that zero is sharp. The strongest peak of energy loss can lie far higher. Over 8 eV ε₁ often grazes zero, so the plasmon can be many eV wide, and another zero could have counted. Its energy hasn't been tested against measurement."], "caution": "Some of these results are doubtful; see the notes after them.", "structure": {"cell": {"a": 4.097, "c": 6.865}, "sites": [["Ti", "2a", 0, 0, 0], ["Ru", "2c", 0, 0.5, 0.25], ["Pt", "2d", 0, 0.5, 0.75], ["Ga", "2b", 0, 0, 0.5]], "relaxed_in": "r²SCAN", "starting_structure": "a calculated one from the Alexandria database"}, "values": {"unscreened_plasma_energy_of_free_electrons_eV": 4.82, "least_unscreened_plasma_energy_over_polarisations_eV": 1.78, "polarisation_of_plasmon_and_onset": "along c", "lowest_plasmon_eV": 14.98, "interband_onset_eV": null, "reflectance_percent": {"450 nm": 56, "550 nm": 52, "633 nm": 52, "650 nm": 52}, "permittivity_at_633_nm": {"ε1": 17, "ε2": 25}, "dip_in_reflectance": {"wavelength_nm": 740, "reflectance_percent": 50}, "interband_ε2": {"0.5 eV": 2.3, "0.75 eV": 4.5, "1 eV": 9.8, "1.25 eV": 15, "1.5 eV": 16, "2 eV": 24, "3 eV": 29, "5 eV": 8.2}, "colour_CIELAB": {"L*": 77, "a*": 1, "b*": -4, "C*": 4}, "sunlight_absorbed_by_an_opaque_piece_percent": 43, "daylight_through_a_10_nm_film_percent": 15, "width_of_hyperbolic_range_eV": 1.04, "absorption_of_a_small_sphere_in_water_um2_per_um3": {"400 to 700 nm": 7.7, "700 to 1350 nm": 4.1}, "mean_interband_ε2_from_800_to_2500_nm": 9.8}, "ground_state": {"method": "r²SCAN", "program": "dft", "energy_above_hull_meV_per_atom": 0, "magnetic_order": "none"}, "notes_on_the_results": {"notes": ["The free electrons' plasma energy is 4.82 eV (1.8 across c and 8.0 along c). The plasmon is given for light polarised along c, where the crystal conducts best. That polarisation's ε₁ first rises through zero at 1.63 eV, but with an ε₂ of 9.8 that is too damped to count as a plasmon. The lowest zero that is sharp, or has little loss, is the plasmon at 14.98 eV.", "Up to 8 eV, the mean ε₂ of the transitions between bands has a local peak of 29 at 2.9 eV. For light polarised along c, the ε₂ of the transitions between bands is already over 1 at 0.3 eV, the lowest energy that is looked at, so no onset is given. A clear window, in which it stays under 1 just above the plasmon, is looked for only where the plasmon lies under 5 eV.", "At 633 nm, by axis, ε is 24 + 30i across c and 4.7 + 14i along c. Depending on the polarisation, it reflects 56% across c and 44% along c, a contrast of 12 points.", "Between 0.5 and 5 eV, a small sphere of it in water absorbs with its most prominent peak at 1.51 eV, where its cross-section for each volume is 7.8 μm² per μm³ and ε is −4.1 + 8.5i for the polarisation that absorbs most. By 5 eV that cross-section has risen further, to 65. The sphere's plasmon needs ε₁ near −3.5 and a small ε₂.", "From 0.38 eV to 1.42 eV the crystal is hyperbolic: ε₁ is negative for one polarisation and positive for another, and in both larger in size than ε₂. The loss matters least at 0.66 eV, where ε is 29 + 5.3i across c and −124 + 23i along c. Its lower end is set by the positive ε₁, and just beyond it ε is 8.5 + 9.0i across c. Its upper end is set by the negative ε₁, and just beyond it ε is −7.6 + 7.7i along c.", "Its free electrons move almost only along one direction. Such a metal often opens a gap by a Peierls distortion, which needs a larger cell or less symmetry than the relaxation allows."]}, "run_times": {"this_property": ["r²SCAN single point with independent-particle optics (4 atoms, 1,024 k-points, 34 empty bands): 6.1 min on 4 vCPUs (AMD EPYC)."]}}